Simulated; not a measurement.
{"formula": "Nd2Zr2O7", "space_group": "Fd-3m", "property": "sound speeds, the Debye temperature, and rough estimates of the thermal conductivity", "method": {"name": "Christoffel's equation for sound, starting from the crystal as relaxed in LAK", "program": "VASP 6.6.1", "run_in": "LAK", "by_quantity": ["Debye temperature, longitudinal speed of sound, transverse speed of sound: LAK, from the elastic constants"], "in_general": "The elastic constants, from strained cells in the ground state's own method, give the speeds and the Debye temperature. Cahill's model gives the conductivity of a glass, and Slack's formula a rough one for the crystal, with no scattering calculated and the anharmonicity guessed from Poisson's ratio. In our test on 51 measured crystals, with r²SCAN's elastic constants, Slack's was typically off by a factor of 2.6, either way. The ground state's own program gives the stresses. Our own scripts fit the elastic constants to them, and apply the published formulas.", "caveats": ["Our PAW files hold the 4f electrons of Nd in the core, as those of a trivalent ion, so its 4f moments and levels are left out unless a method treats that shell by name."]}, "values": {"longitudinal_sound_speed_of_a_polycrystal_in_km/s": 6.9, "shear_sound_speed_of_a_polycrystal_in_km/s": 3.87, "Debye_mean_of_the_sound_speeds_in_km/s": 4.31, "highest_sound_speed_in_any_direction_in_km/s": 6.9, "lowest_sound_speed_in_any_direction_in_km/s": 3.87, "acoustic_impedance_of_a_polycrystal_in_MRayl": 42.4, "Debye_temperature_from_the_elastic_constants_in_K": 528, "least_lattice_thermal_conductivity_at_300_K_by_Cahill's_model_in_W/(m_K)": 1.14, "lattice_thermal_conductivity_at_300_K_by_Slack's_formula_in_W/(m_K)": 9.9}, "structure": {"origin_choice": 2, "cell": {"a": 10.8}, "sites": [["Nd", "16c", 0, 0, 0], ["Zr", "16d", 0.5, 0.5, 0.5], ["O", "8a", 0.125, 0.125, 0.125], ["O", "48f", 0.4162, 0.125, 0.125]], "relaxed_in": "LAK", "starting_structure": "a measured one from the Crystallography Open Database"}, "notes_on_the_results": {"notes": ["Sound, from the elastic constants by VASP's LAK: in a polycrystal 6.90 km/s lengthwise and 3.87 in shear, from a bulk modulus of 170 GPa, a shear modulus of 92.1 GPa and a density of 6.15 g/cm³. Its acoustic impedance is 42.4 MRayl.", "The three waves' speeds in km/s are 6.90, 3.87 and 3.87 along a. Over all directions they range from 3.87 to 6.90.", "Debye temperature: 528 K, from a mean speed of 4.31 km/s, which is over the single crystal's directions and weights the slowest waves most.", "Cahill's model gives 1.14 W/(m K) at 300 K for the conductivity that its lattice would have as a glass, which is roughly the least that it could have.", "Slack's formula gives 9.9 W/(m K) at 300 K, for 22 atoms in the primitive cell and a Grüneisen parameter of 1.60, which is only guessed from Poisson's ratio, 0.27. No scattering of phonons was calculated."]}, "run_times": {"this_calculation": ["The learned potential PET-OMat, finite-difference Hessian to precondition DFT's relaxation, 2 runs (22 atoms): 11 s each on 4 vCPUs (AMD EPYC).", "VASP, LAK relaxation in a fixed cell for the elastic constants, 2 runs (22 atoms, 4×4×4 k-mesh, 3 steps): 8.2 to 8.3 min each on 16 vCPUs (AMD EPYC).", "Together these used 4.4 vCPU-hours."]}}